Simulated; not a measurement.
{"formula": "MgTe", "space_group": "P6_3/mmc", "property": "point defect", "of": {"defect": "N on Te's site"}, "method": {"name": "r²SCAN+rVV10 supercell at one k-point, searched from several starting structures in PBEsol, corrected for its size, and set against HSE06's band edges", "program": "VASP 6.6.1, with our DFT code for the band edges and the permittivity, and pydefect 0.10.1 for the correction", "known_error": "Twenty-four acceptors' levels were 0.26 eV from measured ones on average, and mostly too deep, and localised holes were up to 0.8 eV too deep; formation energies were 0.5 eV off for Schottky and Frenkel pairs, nearly all in halides, and a like calculation of neutral oxygen vacancies was 0.8 eV off."}, "notes": ["Charges from +1 to −1 were calculated, in a supercell of 48 atoms whose images lie 10.8 Å apart. There, at one mean-value k-point, away from Γ, VASP relaxed eight defect structures with PBEsol, and then, with r²SCAN+rVV10, the best at each charge that the defect held. A relaxation stops, often at its first step in the second functional, once it is predicted to gain under 4 meV more in the first or 8 meV in the second, and that gain is counted. One that runs out of steps may have up to 50 meV left. The size correction (after Kumagai and Oba) uses a static permittivity of 16.5 to 19.9 by axis.", "N₂ is taken as no richer than at 1000 K and 1 bar, and all else is at 0 K.", "Only the nearest neighbours are listed, so longer bonds may be left out.", "The remaining notes are on the crystal's structure and ground state.", "The gap in r²SCAN+rVV10 is typically 20 to 30% too narrow, by our tests.", "With spin–orbit coupling a gap in r²SCAN+rVV10 is usually too narrow, so it needn't be nearer the real one than the gap without."], "caution": "Some of these results are doubtful; see the notes after them.", "structure": {"cell": {"a": 4.191, "c": 6.839}, "sites": [["Mg", "2a", 0, 0, 0], ["Te", "2c", "1/3", "2/3", 0.25]], "relaxed_in": "r²SCAN+rVV10", "starting_structure": "a calculated one from the Open Quantum Materials Database"}, "values": {"host_band_gap_eV": 1.51, "stable_charges": [0, -1], "further_charges_may_be_stable": true, "transition_levels": [{"charges": "0/-1", "above_valence_band_eV": 0.28, "below_conduction_band_eV": 1.23}], "formation_energy_with_fermi_level_at_valence_band_top_eV": {"+1": 2.94, "0": 2.58, "-1": 2.86}, "formation_energy_with_fermi_level_in_mid_gap_eV": 2.11, "growth_for_these_energies": {"favours_the_defect": "most", "chemical_potentials_from_elements_at_0_K_eV": {"N": -1.03, "Te": -1.1}, "in_equilibrium_with": ["N₂ gas at 1000 K and 1 bar", "solid Mg₃N₂ from the Materials Project"]}, "unpaired_electrons": {"0": 1, "-1": 0}}, "ground_state": {"method": "r²SCAN+rVV10", "program": "our DFT code", "energy_above_hull_meV_per_atom": 23, "magnetic_order": "none"}, "notes_on_the_results": {"notes": ["Aligned by the mean electrostatic potential, HSE06's valence-band top lies 0.25 eV below r²SCAN+rVV10's, and its conduction-band bottom 0.09 eV below r²SCAN+rVV10's, whose gap is 1.34 eV with the supercell's settings. These values leave out spin–orbit coupling, which narrows the ground state's gap by 0.25 eV. Unless it is said below, a deep level stays put while those edges move, so its depth changes by that edge's shift.", "At the level (0/−1) the hole is localised on a single Te (one with 4 Mg neighbours), though it is at the point of spreading. Its energy is taken from the orbital that it empties, in the distorted cell with that orbital filled, since r²SCAN would spread it out, and moves with the valence-band top from r²SCAN to HSE06. In our tests holes that spread this far over their neighbours came out 0.2 to 0.3 eV too deep in a cell of the usual size. So this acceptor may really be shallow. It isn't known whether the defect can turn positive, since no starting structure put a second hole into the first one's distortion.", "At a charge of −1, it has 4 Mg at 2.02 to 2.08 Å, where Te had 6 Mg at 2.96 Å (of which 2 Mg are now 3.59 to 3.67 Å away), and lies 0.5 Å off the site, and 3 Mg atoms have moved 0.8 to 1.1 Å towards the defect's site. At a charge of 0 the defect has the localised hole. 47% of its orbital is on one Te, with 16% in all on two more Te nearby. The first Te's 4 bonds to Mg, of 2.85 Å, lengthen by between 0.06 and 0.12 Å.", "At a charge of +1 it or the atoms near it can rearrange, but the best such structure that was found misses being stable by 0.36 eV where it comes nearest: it has 3 Mg at 2.07 to 2.09 Å and 1 Te at 2.17 Å, where Te had 6 Mg at 2.96 Å (of which 3 Mg are now 4.19 to 4.86 Å away), and lies 1.8 Å off the site, and one Mg atom has moved 1.1 Å off its site.", "The following capture's numbers are only for information, and aren't settled, since the carrier is loosely trapped, and in GaN such a one's emission came out 0.8 eV too low. At a charge of 0 the defect can capture an electron from the conduction-band bottom, which frees 1.23 eV. The atoms then move, by 2.2 amu^½ Å in mass-weighted distance, and give 0.30 eV to phonons, so the emission peaks at 0.93 eV. Of that relaxation, 0.16 eV is the correction for the cell's size, mostly for the ions' polarisation beyond it. The motion and its forces are only those within the cell. By the forces that set off that motion, the phonons' mean energy is 25 meV, and so the Huang–Rhys factor is 12. That makes the band 0.20 eV wide at half its height in the cold, and 0.30 eV at 300 K. The two states' parabolas cross 0.73 eV up, which is the classical barrier to capture without light. Any error in HSE06's gap passes into these energies.", "The remaining notes are on the crystal's structure and ground state.", "The crystal lies 23 meV per atom above another structure of this formula, a measured one (COD 1538744) in space group P6_3mc."]}, "run_times": {"this_property": ["Our DFT code, r²SCAN single point, 2 runs (4 atoms): 4 s (144 k-points) and 6 s (486 k-points) on 4 vCPUs (AMD EPYC).", "Our DFT code, r²SCAN single point with band energies, 3 runs (4 atoms): from 3 s (144 k-points, bands at 21 k-points) to 7 s (144 k-points, bands at 65 k-points) on 4 vCPUs (AMD EPYC), summing to 15 s.", "Our DFT code, HSE06 single point with band energies (4 atoms, 196 k-points, bands at 2 k-points): 23 s on 16 vCPUs (AMD EPYC).", "Our DFT code, r²SCAN DFPT Γ-point phonons, permittivity and Born charges with their ground state (4 atoms, 196 k-points, 600-point k-mesh for the density and further k-points of its own for the field's response): 49 s on 4 vCPUs (AMD EPYC).", "pydefect, finite-size charge corrections, 14 runs: 2 to 4 s each on 4 vCPUs (AMD EPYC), summing to 31 s.", "Its runs, timed or not, include those on the perfect crystal, and any on an element, but not those behind its hull of competing phases."]}}